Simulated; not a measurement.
{"formula": "C13H9MnNO5", "space_group": "Imma", "property": "surface energy and band edges", "of": {"face": "(1 1 0)", "terminations": ["3 H (out of C2H3), with O at 0.21 Å, 2 C (out of 3 C) at 0.31 Å, CONH at 0.72 Å, H at 0.82 Å, 3 C at 1.11 Å, C2H2 (out of C2H3) at 1.46 Å and C at 1.95 Å beneath it as cut", "H (out of C2H3), with O at 0.21 Å, H at 0.82 Å, C (out of 3 C) at 1.05 Å, 2 C (out of C2H3) at 1.48 Å and C at 1.95 Å beneath it as cut"]}, "method": {"name": "r²SCAN+rVV10 on a slab, with HSE06 for the band edges that are marked so", "program": "dft", "known_error": "Magnets with a gap are untested, and on ten faces of other crystals ionisation energies were on average 0.8 eV too low in r²SCAN and 0.4 eV off in HSE06, and up to 1.7 and 1.1 too low."}, "notes": ["The slab was started in the crystal's magnetic order, and no other was tried at the face.", "The moments are sizes, for each element's outermost atoms, however deep those lie. Each is within a sphere whose radius is about 0.4 of its atom's shortest bond, so a change in that bond at the face changes the value by that alone.", "The cut isn't flat, but goes round some atoms.", "The cut breaks 3.1 Mn–O (2.13 Å) bonds per nm², for the two new faces together.", "The slab's two sides differ, so its energy and stress are their means, and any pair of numbers is in the order of the terminations.", "The slab's atoms weren't shaken in DFT, so any distortion that orders the orbitals at the face may have been missed. In our tests with a U on six faces whose ions have a choice of orbitals, shaking lowered two surface energies, by 12 and 23%.", "The slab is bare and stoichiometric. A learned potential (PET-OMat) chose its cut and starting positions, from which r²SCAN+rVV10 relaxed it, with its middle held. A reconstruction may have been missed.", "The remaining notes are on the crystal's structure and ground state.", "Without a U, the gap in r²SCAN+rVV10 of a compound with moments on an open d shell can be several times too narrow.", "r²SCAN+rVV10 can choose the wrong magnetic order, or give one to a crystal that really has none."], "caution": "Some of these results are doubtful; see the notes after them.", "values": {"mean_surface_energy_J_per_m2": 0.25, "ionisation_energy_eV": [4.73, 4.98], "electron_affinity_eV": [3.25, 3.51], "ionisation_energy_hse06_eV": [5.81, 6.05], "electron_affinity_hse06_eV": [2.88, 3.12], "mean_tensile_surface_stress_averaged_over_directions_N_per_m": 0.3, "outer_atoms_move_out_from_slab_middle_A": [{"H": {"least": -0.37, "greatest": -0.05}}, {"H": -0.38}], "moment_within_spheres_of_topmost_atoms_μB": [{"Mn": 4.0}, {"Mn": 4.01}], "their_moment_within_spheres_in_the_crystal_μB": [{"Mn": 4.14}, {"Mn": 4.14}]}, "structure": {"cell": {"a": 7.184, "b": 19.56, "c": 9.202}, "sites": [["N", "4e", 0, 0.25, 0.5176], ["H", "4e", 0, 0.25, 0.9331], ["H", "8h", 0, 0.1455, 0.5191], ["H", "8h", 0, 0.14, 0.7937], ["H", "16j", 0.2033, 0.0605, 0.455], ["Mn", "4c", 0.25, 0.25, 0.25], ["C", "4e", 0, 0.25, 0.8157], ["C", "8h", 0, 0.0678, 0.0483], ["C", "8h", 0, 0.1413, 0.0957], ["C", "8h", 0, 0.1897, 0.5889], ["C", "8h", 0, 0.1889, 0.7385], ["C", "16j", 0.1677, 0.0335, 0.0242], ["O", "4e", 0, 0.25, 0.3736], ["O", "16j", 0.156, 0.1699, 0.1118]], "relaxed_in": "r²SCAN+rVV10", "starting_structure": "a measured one from the Crystallography Open Database", "slab": {"atoms": 174, "thickness_A": 20.2, "surface_cell": {"a": 9.2, "b": 11.39, "gamma": 113.8}}}, "ground_state": {"method": "r²SCAN+rVV10", "program": "dft", "energy_above_hull_meV_per_atom": 252, "magnetic_order": "antiferromagnetic"}, "notes_on_the_results": {"notes": ["Relaxing moves O atoms by up to 1.4 Å, so the values are of a face that has rearranged, and may no longer end as it was cut."]}, "run_times": {"this_property": ["The learned potential PET-OMat, first guess at the structure, which DFT may not use (58 atoms): 18 s on 4 vCPUs (AMD EPYC).", "The learned potential PET-OMat, screening and relaxations of candidate slabs, 10 runs: from 9 s (at most 96 atoms) to 15 min (at most 200 atoms, 11 faces) on 16 vCPUs (AMD EPYC), summing to 56 min.", "r²SCAN+rVV10 single point, 23 runs (spin-polarised): from 15 s (58 atoms, 20 k-points) to 10 min (290 atoms, 6 k-points, cell with vacuum) on 16 vCPUs (AMD EPYC), summing to 76 min.", "r²SCAN+rVV10 single point, 4 runs (spin-polarised, cell with vacuum): from 8.1 min (290 atoms, 18 k-points) to 29 min (174 atoms, 64 k-points) on 32 vCPUs, summing to 66 min.", "r²SCAN+rVV10 relaxation in a fixed cell, 6 runs (spin-polarised, cell with vacuum): from 2.5 min (116 atoms, 4 k-points, 10 steps) to 20 min (174 atoms, 4 k-points, 23 steps) on 16 vCPUs (AMD EPYC), summing to 71 min.", "r²SCAN+rVV10 relaxation in a fixed cell (290 atoms, 8 k-points, spin-polarised, cell with vacuum, 21 steps): 17 min on 32 vCPUs (AMD EPYC).", "r²SCAN+rVV10 single point with band energies, 3 runs (spin-polarised): from 15 s (58 atoms, 16 k-points, bands at 1 k-point) to 19 min (290 atoms, 6 k-points, bands at 14 k-points, cell with vacuum) on 16 vCPUs (AMD EPYC), summing to 23 min.", "r²SCAN+rVV10 single point with band energies (290 atoms, 18 k-points, bands at 9 k-points, spin-polarised, cell with vacuum): 11 min on 32 vCPUs (AMD EPYC).", "HSE06 single point with band energies (58 atoms, 16 k-points, bands at 2 k-points, spin-polarised): 54 s on 32 vCPUs (AMD EPYC).", "HSE06 single point (116 atoms, 4 k-points, spin-polarised, cell with vacuum): 4.1 min on 16 vCPUs (AMD EPYC).", "HSE06 single point (174 atoms, 6 k-points, spin-polarised, cell with vacuum): 23 min on 32 vCPUs (Intel Xeon).", "Together these used 124 vCPU-hours.", "These runs were for 7 cuts of its faces together."]}}